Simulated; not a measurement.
{"formula": "SrCa2LaPd", "space_group": "P4/mmm", "property": "Bader charges", "method": {"name": "r²SCAN, with Bader's analysis of the density", "program": "our DFT code", "known_error": "In our tests on over 100 crystals, our DFT code's and VASP's mean charges of an element differed by 0.01 e in the median, and by about 0.3 e at most, in perchlorates, where our DFT code's match a calculation with all the electrons."}, "notes": ["A Bader charge is not an oxidation state: in a salt it's usually smaller, and in an alloy it also counts how the atoms share the space.", "Our own script averages the atoms' charges, and gives any maximum of the density on a bond between two like atoms of a non-metal or metalloid to those atoms.", "Electrons between the atoms, as in an electride, count as an atom's unless the density has a maximum there."], "values": {"mean_charges_e": {"Sr": 0.72, "Ca": 1.15, "La": -0.06, "Pd": -2.96}, "mean_basin_volumes_Å3": {"Sr": 37.3, "Ca": 21.4, "La": 54.6, "Pd": 59.5}}, "structure": {"cell": {"a": 5.882, "c": 5.611}, "sites": [["Sr", "1a", 0, 0, 0], ["Ca", "2e", 0, 0.5, 0.5], ["La", "1c", 0.5, 0.5, 0], ["Pd", "1d", 0.5, 0.5, 0.5]], "relaxed_in": "r²SCAN", "starting_structure": "a calculated one from the Alexandria database"}, "ground_state": {"method": "r²SCAN", "program": "our DFT code", "energy_above_hull_meV_per_atom": 40, "magnetic_order": "none"}, "run_times": {"this_property": ["Our DFT code, r²SCAN single point with Bader charges (5 atoms, 432 k-points): 13 s on 4 vCPUs (AMD EPYC)."]}}